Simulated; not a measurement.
{"formula": "PbGaNpCl6", "space_group": "P-31c", "property": "orbital make-up of the electronic states", "method": {"name": "r²SCAN+U (U = 1 eV on Np), with Löwdin's projections of the states", "program": "dft", "known_error": "We haven't tested it with a U on an f shell, and without a U another choice of orbitals often changes a share by 10 to 60% of itself, and typically moves a centre by 0.1 eV, or by 0.3 for an early metal's d and 0.7 for a metal's p."}, "notes": ["The DFT code projects the states on free atoms' orbitals, made orthogonal by Löwdin's method, and our own script averages over energy, so counts and shares are approximate.", "A shell's centre is the mean energy of the middle 80% of its filled states, over all its element's atoms, and its marks are the means around their 10% and 90% points. Its count includes its share of the bonds, so a formally empty shell has one too.", "Energies are from the valence-band top, and states are counted down to −12 eV, or −17 for Pb 6s, Pb 6p, Ga 4s, Ga 4p, Np 6d and Cl 3p. A shell may have gaps between its marks, so its centre is a mean and needn't be a level. Weight in a distant band can pull a mark far out, and the centre too.", "The U lowers the filled states of the shell that it acts on and raises the empty ones, so these figures depend on its size.", "In reality the 5f states of Np are much changed by spin–orbit coupling and by correlation, which are left out, so their figures are only a rough guide.", "The shares of the highest filled and the lowest empty state are means over any states that are degenerate with them. Those within 0.3 eV can differ, since a flatter band nearby can outweigh that state.", "The rest of the states lies in shells that aren't named, such as most elements' outer s, or in no orbital, as between the atoms. Most metals' empty p shells aren't projected on, so their neighbours' counts and shares take in part of that weight.", "The d shell of Np is wide enough to take in part of the neighbours' states, so its weight in the filled states can be too high.", "These states are calculated without spin–orbit coupling, which would split Pb 6p.", "The remaining notes are on the crystal's structure and ground state.", "The ground state's moments on neptunium are the spins alone, without the orbital moments that spin–orbit coupling brings. The real moments on neptunium, and their order, may be quite different, or they may vanish.", "With spin–orbit coupling a gap in r²SCAN+U is usually too narrow, so it needn't be nearer the real one than the gap without.", "r²SCAN+U can choose the wrong magnetic order, or give one to a crystal that really has none."], "caution": "The crystal's structure or ground state is in some doubt; see the notes after the results.", "values": {"filled_shells": {"Pb 6s": {"electrons_per_atom": 2.0, "centre_eV": -7.26, "lower_mark_eV": -8.6, "upper_mark_eV": -1.9}, "Pb 6p": {"electrons_per_atom": 1.2, "centre_eV": null, "lower_mark_eV": null, "upper_mark_eV": -3.3}, "Ga 4s": {"electrons_per_atom": 2.0, "centre_eV": -3.49, "lower_mark_eV": -5.3, "upper_mark_eV": -1.4}, "Ga 4p": {"electrons_per_atom": 0.7, "centre_eV": null, "lower_mark_eV": null, "upper_mark_eV": -2.8}, "Np 6d": {"electrons_per_atom": 1.6, "centre_eV": null, "lower_mark_eV": null, "upper_mark_eV": -2.6}, "Np 5f": {"electrons_per_atom": 4.2, "centre_eV": -0.36, "lower_mark_eV": -2.1, "upper_mark_eV": -0.1}, "Cl 3p": {"electrons_per_atom": 5.4, "centre_eV": -3.23, "lower_mark_eV": -4.3, "upper_mark_eV": -2.2}}, "shares_within_0.3_eV_of_the_valence_band_top_percent": {"Np 5f": 89, "Cl 3p": 10, "Ga 4s": 1, "the rest": 1}, "shares_within_0.3_eV_of_the_conduction_band_bottom_percent": {"Np 5f": 91, "Cl 3p": 3, "Ga 4p": 2, "Pb 6p": 2, "the rest": 2}, "shares_of_the_highest_filled_state_percent": {"Np 5f": 80, "Cl 3p": 15, "Ga 4s": 4, "the rest": 1}, "shares_of_the_lowest_empty_state_percent": {"Np 5f": 76, "Pb 6p": 10, "Ga 4p": 7, "Cl 3p": 4, "the rest": 3}, "other_spins_edge_below_the_valence_band_top_eV": 1.04, "other_spins_edge_above_the_conduction_band_bottom_eV": 0.35, "top_and_bottom_have_opposite_spins": false}, "structure": {"cell": {"a": 7.328, "c": 12.612}, "sites": [["Pb", "2c", "1/3", "2/3", 0.25], ["Ga", "2b", 0, 0, 0], ["Np", "2d", "2/3", "1/3", 0.25], ["Cl", "12i", 0.0148, 0.3618, 0.6269]], "relaxed_in": "r²SCAN+U (U = 1 eV on Np)", "starting_structure": "a calculated one from the Alexandria database"}, "ground_state": {"method": "r²SCAN+U", "program": "dft", "energy_above_hull_meV_per_atom": 106, "magnetic_order": "ferromagnetic", "kind_of_order_is_decided_in_this_method": false}, "notes_on_the_results": {"notes": ["Part of Pb 6p lies far down, among the s bands, which pull its lower mark down to −15.3 eV, and can pull its centre too, which comes out at −5.31 eV, so neither is given as a value.", "Part of Ga 4p lies far down, among the s bands, which pull its lower mark down to −15.3 eV, and can pull its centre too, which comes out at −5.47 eV, so neither is given as a value.", "Part of Np 6d lies far down, among the s bands, which pull its lower mark down to −15.5 eV, and can pull its centre too, which comes out at −5.73 eV, so neither is given as a value.", "The remaining notes are on the crystal's structure and ground state.", "The magnetic order is undecided, since the lowest states are too close to rank with confidence. The spins lie 7.3 Å or more apart and hardly couple, so they would be paramagnetic at all but the lowest temperatures.", "The gap depends on the order: in r²SCAN+U and on the same k-points, another state, with opposed spins and no net moment, has a gap that is 0.07 eV wider.", "The electrons with a U may settle in several states, and this is the lowest that a search found in this cell."]}, "run_times": {"this_property": ["r²SCAN+U single point with density of states (18 atoms, 48 k-points, 405-point k-mesh for the density of states, spin-polarised): 74 s on 16 vCPUs (Intel Xeon)."]}}